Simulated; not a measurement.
{"formula": "Ti6NbCo5", "space_group": "Immm", "property": "electric field gradients and quadrupole couplings", "method": {"name": "r²SCAN", "program": "dft", "known_error": "In our tests on 74 crystals, none a known magnet or with a U, 83 quadrupole couplings lay typically 10% from the measured ones, but small ones can be far off, and in four salts with nearly degenerate d orbitals Fe's Mössbauer splittings were mostly 1.6 to 3 times too large."}, "notes": ["The gradients are for atoms at rest. Vzz is the tensor's principal value of largest size. A coupling is the size of eQVzz/h, for the isotope's tabulated quadrupole moment Q (Stone, IAEA, INDC(NDS)-0833, 2021). A site's number counts its element's sites in the structure's order.", "The gradients are those of the magnetic state, whose order, uneven filling of the orbitals or slight distortion can give a site a gradient or an asymmetry that the structure's symmetry forbids. Where it makes a site's atoms differ, the largest is given. An NQR line leaves out the hyperfine field of that order, which would split it.", "The remaining notes are on the crystal's structure and ground state.", "r²SCAN puts the magnetic metals Cr, Fe and Co too low in energy beside many of their compounds, so one that has been made can seem unstable, most of all where that element is among its competing phases.", "r²SCAN can give a metal moments that are too large, or that the real one lacks, and can choose the wrong order."], "values": {"sites": {"Ti1": {"Vzz_1e21_V_per_m2": -0.51, "asymmetry": 0.79, "isotope": "49Ti", "quadrupole_coupling_size_MHz": 3.05, "highest_NQR_line_MHz": 0.61}, "Ti2": {"Vzz_1e21_V_per_m2": -0.61, "asymmetry": 0.09, "isotope": "49Ti", "quadrupole_coupling_size_MHz": 3.62, "highest_NQR_line_MHz": 0.774}, "Nb": {"Vzz_1e21_V_per_m2": 1.89, "asymmetry": 0.44, "Vzz_axis": "along a", "isotope": "93Nb", "quadrupole_coupling_size_MHz": 14.7, "highest_NQR_line_MHz": 2.4}, "Co1": {"Vzz_1e21_V_per_m2": -4.82, "asymmetry": 0.12, "isotope": "59Co", "quadrupole_coupling_size_MHz": 49.0, "highest_NQR_line_MHz": 10.5}, "Co2": {"Vzz_1e21_V_per_m2": 2.9, "asymmetry": 0.02, "isotope": "59Co", "quadrupole_coupling_size_MHz": 29.5, "highest_NQR_line_MHz": 6.32}, "Co3": {"Vzz_1e21_V_per_m2": 0.5, "asymmetry": 0.31, "isotope": "59Co", "quadrupole_coupling_size_MHz": 5.06, "highest_NQR_line_MHz": 1.07}}}, "structure": {"cell": {"a": 4.277, "b": 6.056, "c": 12.853}, "sites": [["Ti", "4g", 0, 0.2568, 0], ["Ti", "8l", 0, 0.2471, 0.3308], ["Nb", "2b", 0, 0.5, 0.5], ["Co", "2c", 0.5, 0.5, 0], ["Co", "4i", 0, 0, 0.17], ["Co", "4j", 0.5, 0, 0.3312]], "relaxed_in": "r²SCAN", "starting_structure": "a calculated one from the Alexandria database"}, "ground_state": {"method": "r²SCAN", "program": "dft", "energy_above_hull_meV_per_atom": 63, "magnetic_order": "ferromagnetic"}, "notes_on_the_results": {"notes": ["By Löwdin's projections, Nb's d orbitals hold 4.91 electrons, and dxy + dx²−y² − (dxz + dyz)/2 − dz² is +0.01, with z along the axis of Vzz. These counts move charge from anions to cations, so they compare only between sites with like neighbours, and to about 0.03 electron. A positive imbalance makes Vzz more positive, but uneven p orbitals, which aren't counted, often outweigh it.", "At Ti1, Ti2, Co1, Co2 and Co3, a coarser mesh of k-points may change the gradient by up to a quarter, or by 0.04 × 10²¹ V/m² where it is small."]}, "run_times": {"this_property": ["r²SCAN single point with electric field gradients, 2 runs (12 atoms, spin-polarised): 44 s (540 k-points) and 61 s (1,125 k-points) on 16 vCPUs (AMD EPYC).", "r²SCAN single point (12 atoms, 540 k-points, spin-polarised): 50 s on 16 vCPUs (AMD EPYC).", "Together these used 41 vCPU-minutes."]}}